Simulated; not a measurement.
{"formula": "Ce3ZrO7", "space_group": "Cmcm", "property": "relaxed structure and formation energy", "method": {"name": "r²SCAN+U (U = 1 eV on Ce)", "program": "dft", "known_error": "On oxides and halides of Ce and uranium in our tests, it missed measured formation enthalpies by 0.04 eV per atom on average."}, "notes": ["A learned potential took the relaxation's first steps, and DFT finished it. No distortion of lower symmetry was looked for, except any that an order of spins or orbitals brings, so the crystal may be unstable against one.", "The hull is built from a list of measured and predicted phases of these elements, in the same method. Most of those were relaxed by a learned potential and then loosely by DFT, which in a few left the potential's cell as it was.", "The energies of the metals with a U, and of O₂, F₂ and Cl₂, each have a shift that is fitted to measured formation enthalpies.", "The states at the Fermi level are averaged over about 0.1 eV.", "A label such as Ce1 counts that element's sites, in the structure's order.", "The formation energy is relative to Ce's fitted energy, ω-Zr (not its usual form) and O₂'s fitted energy.", "Our list of phases has no other structure of this formula, so none was compared.", "The electrons with a U may settle in several states, and this is the lowest that a search found in this cell. The moment on Ce is the spin alone, without the orbital moment, which opposes the spin and is usually larger.", "r²SCAN+U can choose the wrong magnetic order, or give one to a crystal that really has none."], "caution": "Some of these results are doubtful; see the notes after them.", "structure": {"cell": {"a": 7.705, "b": 10.873, "c": 7.713}, "sites": [["Ce", "4a", 0, 0, 0], ["Ce", "8g", 0.234, 0.2646, 0.25], ["Zr", "4b", 0, 0.5, 0], ["O", "4c", 0, 0.1382, 0.25], ["O", "4c", 0, 0.4238, 0.25], ["O", "4c", 0, 0.8687, 0.25], ["O", "16h", 0.2064, 0.3745, 0.531]], "relaxed_in": "r²SCAN+U (U = 1 eV on Ce)", "before_relaxation": {"source": "a calculated one from the Alexandria database", "space_group": "Cmcm", "cell": {"a": 7.71, "b": 10.918, "c": 7.743}, "sites": [["Ce", "4a", 0, 0, 0], ["Ce", "8g", 0.2343, 0.2639, 0.25], ["Zr", "4b", 0, 0.5, 0], ["O", "4c", 0, 0.1358, 0.25], ["O", "4c", 0, 0.4213, 0.25], ["O", "4c", 0, 0.8707, 0.25], ["O", "16h", 0.2098, 0.3745, 0.5306]]}}, "values": {"formation_energy_eV_per_atom": -3.848, "energy_above_hull_meV_per_atom": 6, "band_gap_eV": 0.0, "states_at_fermi_level_per_eV_per_atom": 1.14, "unenhanced_sommerfeld_coefficient_mJ_per_K2_per_mol_of_atoms": 2.68, "density_g_per_cm3": 6.41, "volume_Å3_per_atom": 14.69, "magnetic_order": "ferromagnetic", "kind_of_order_is_decided_in_this_method": false, "net_moment_μB_per_formula_unit": 2.0, "dimensions_of_bonding": 3, "is_polar": false, "nearest_neighbours_Å": {"Zr–O": 2.1, "Ce–O": 2.27}, "neighbours": {"Ce1": "8 O (2 at 2.40, 2 at 2.44 and 4 at 2.65 Å) [CeO₈ cube]", "Ce2": "7 O at 2.27 to 2.50 Å", "Zr": "6 O (2 at 2.10 and 4 at 2.11 Å) [ZrO₆ octahedron, angles 81 to 99°]", "O1 and O3": "4 Ce at 2.27 to 2.44 Å", "O2": "2 Zr at 2.10 Å (134° apart) and 2 Ce at 2.50 Å", "O4": "1 Zr at 2.11 Å and 3 Ce (1 at 2.31, 1 at 2.48 and 1 at 2.65 Å)"}, "shortest_distances_of_other_pairs_Å": {"Ce–Ce": 3.61, "Ce–Zr": 3.68, "Zr–Zr": 3.86}, "lowest_mixture_of_other_formulas": [{"formula": "Ce6ZrO12", "space_group": "R-3", "share_of_atoms": 0.576, "formation_energy_eV_per_atom": -3.847, "structure_is_from": "Alexandria"}, {"formula": "Ce2Zr2O7", "space_group": "Fd-3m", "share_of_atoms": 0.333, "formation_energy_eV_per_atom": -3.888, "structure_is_from": "the Materials Project"}, {"formula": "CeO2", "space_group": "Fm-3m", "share_of_atoms": 0.091, "formation_energy_eV_per_atom": -3.768, "structure_is_from": "the Materials Project"}], "energy_above_that_mixture_meV_per_atom": 6}, "notes_on_the_results": {"notes": ["Through its 8 O, Ce1 shares edges with 10 Ce and 2 Zr. Through its 7 O, Ce2 shares edges with 7 Ce and 2 Zr, and corners with 1 Ce and 2 Zr. Through its 6 O, Zr shares edges with 6 Ce, and corners with 4 Ce and 2 Zr (Zr–O–Zr 134°).", "The relaxed crystal is itself among the listed phases, one from Alexandria.", "The magnetic order is undecided, since the lowest states are too close to rank with confidence.", "Occupations of the f shells' natural orbitals, out of 1 for each spin, with U = 1 eV on Ce: Ce1, majority 0.89, 0.06, 0.03, 0.02, 0.01 × 3 and minority 0.04, 0.02, 0.01 × 5; Ce2, majority 0.55, 0.08, 0.05, 0.04, 0.02 × 3 and minority 0.07, 0.04 × 2, 0.02 × 3, 0.01.", "Any gap is under 0.05 eV. Its Fermi level lies less than 0.1 eV below a gap of about 1.1 eV, with 2 holes between them for every 22 atoms.", "The crystal comes out as a metal with its U, which suits insulators: a U favours moments, and an order of charges or orbitals that would open a gap can be missed."]}, "run_times": {"relaxation_and_ground_state": ["The learned potential PET-MAD, first guess at the structure, which DFT may not use (22 atoms): 13 s on 4 vCPUs (Intel Xeon).", "r²SCAN+U single point, 5 runs (22 atoms): from 92 s (16 k-points, spin-polarised, light settings) to 15 min (36 k-points, spin-polarised) on 4 vCPUs (Intel Xeon), summing to 24 min.", "r²SCAN+U single point, 17 runs (spin-polarised): from 51 s (22 atoms, 90 k-points, light settings) to 12 min (44 atoms, 54 k-points, light settings) on 16 vCPUs, summing to 66 min.", "r²SCAN+U search for the lowest filling of the orbitals, 2 runs (22 atoms, 8 k-points, spin-polarised, light settings): 90 s to 17 min each on 4 vCPUs (Intel Xeon).", "r²SCAN+U relaxation (22 atoms, 128 k-points, spin-polarised, 7 steps): 2.6 min on 16 vCPUs (AMD EPYC).", "r²SCAN+U single point with band energies, 2 runs (22 atoms, 300 k-points, spin-polarised): 3.0 min (bands at 26 k-points) and 5.0 min (bands at 140 k-points) on 16 vCPUs (Intel Xeon).", "Together these used 23 vCPU-hours."]}}